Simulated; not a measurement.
{"step": "Pt(CH3)(cod)* → Pt(CH3)* + cod*", "abbreviations": {"cod": "1,5-cyclooctadiene, C8H12"}, "face": "Pt(111)", "about": "Part of a network of reactions for the thermal atomic layer deposition of Pt on itself. The slab was cut from the crystal at rev-vdW-DF2's lattice (a = 3.954 Å), and is 6.8 Å thick, with its lowest 50% of atoms held. In rev-vdW-DF2's tests of this slab with Cl, CO and an adatom, a finer k-mesh than the energies' moved an energy of adsorption by up to 0.02 eV (1.5%), a wider cell (where the site was the same) by 0.03 eV (1.7%), and more held layers by 0.04 eV (2.7%), where the percentages are of those energies' mean size.", "method": "Plane-wave PAW DFT in our DFT code. rev-vdW-DF2 made the structures and vibrations, from starts that learned potentials proposed, and r²SCAN+rVV10, optB88-vdW and RPBE are single points on those structures. optB88-vdW is close kin to rev-vdW-DF2, so their agreement shows little, and RPBE has no dispersion, so it binds large fragments too weakly. A star marks what is adsorbed. Each fragment is alone in its cell on a clean face, where a film that grows is crowded and rough. Energies are electronic, with no zero-point energy unless they say so. The slab is Pt100, with its lowest 50 atoms held, in a cell of 1.69 nm² by 25 Å, with a dipole correction. Its k-mesh is 2×2 shifted for structures and 2×2 shifted for energies, which are extrapolated from a Gaussian smearing of 0.2 eV. Each energy had a search for lower electronic states. rev-vdW-DF2's also tested for a magnet, and the other methods have spin only where it found one. Wavenumbers are with the slab held still, so by the reduced mass the stretch of a bond to one of its atoms is too low, by up to about half where that atom is much the lighter. Reactants and products are each at their lowest found, and apart, from runs that aren't among those timed here. Atoms count as bonded within 1.22 times the sum of their covalent radii plus 0.1 Å, and hollows of different stacking aren't told apart.", "search": "The learned potential PET-MAD began 32 scans, and refined the lowest, which it also tried at 24 other places. Another learned potential climbed from 32 copies of the lowest tops. DFT tried 3 of the lowest paths, and a lower one may exist. Moves between sites and conformers are taken to be faster than the step. One calculator jumped between all these structures, which is the likely cause of any warning on its trajectory's energy.", "known_errors": ["Against 15 barriers of small molecules on Ru, Rh, Ir and NiAl, derived from measurements (three are those of functionals that match molecular beams, one of them RPBE), the mean absolute error was 0.41 eV (46% of the mean size) in rev-vdW-DF2, 0.50 (55%) in r²SCAN+rVV10, 0.35 (39%) in optB88-vdW and 0.16 (18%) in RPBE. On average rev-vdW-DF2 put the 7 from the gas 0.56 eV (77%) too low, the 5 splittings on the surface 0.29 eV (31%) too low and the 3 recombinations 0.28 eV (22%) too high. In rev-vdW-DF2, 29 differences between them of over 0.2 eV (0.87 on average) were 58% off, and 86% had the right sign. So rev-vdW-DF2 missed our pass mark (0.2 eV and 25%, with differences under 50% off and 85% right in sign). RPBE met it. Trends between faces are barely tested. No measured case had a halogen, a precursor or a large ligand, or was on Mo or a silicide.", "In all 26 whole reactions that were checked against tabulated enthalpies (of metal halides, carbonyls and RuO₄), all four methods put the way from the gaseous precursor to the film too far uphill, by a mean 1.6 to 1.9 eV a molecule (47% to 57% of the mean size). Their spread doesn't show this error, and how it's shared among the steps is unknown.", "A random 162 steps were searched again on PET-MAD alone, about three times as hard and from another seed. In rev-vdW-DF2 its top was over 0.1 eV lower (about 14% of a typical barrier) in 24, and that much higher in 11. Only 10 of the lower ones were converged saddles that lead to the products, and those were at most 0.5 eV lower.", "As a test of the program alone, VASP made r²SCAN+rVV10 single points on the same structures for 1099 steps of smaller fragments without spin. Its barriers differed from our DFT code's by a mean 0.004 eV (0.6% of their mean size), and by at most 0.03."], "outcome": "The top is a saddle that was converged on DFT's forces, with a negative curvature along its mode. DFT relaxations from its two sides gave the structures before and after it. Those could stop at 0.05 eV/Å, so either may be a shelf and no true minimum.", "top_above_the_reactants_eV": {"rev-vdW-DF2": 0.68, "r²SCAN+rVV10": 0.58, "optB88-vdW": 0.71, "RPBE": 0.92, "range": "0.34 eV, 47% of their mean size (0.13 eV without RPBE)"}, "reaction_energy_eV": {"rev-vdW-DF2": 0.07, "r²SCAN+rVV10": -0.1, "optB88-vdW": 0.15, "RPBE": 0.2, "range": "0.30 eV, 231% of their mean size (0.25 eV without RPBE)", "signs": "differ"}, "rates": {"about": "By transition-state theory, at kT/h over the highest in free energy of the top and the two sides, with no tunnelling, diffusion or count of equivalent paths. Where two fragments meet, a constant is per site, and is to be multiplied by both coverages. The adsorbate's atoms vibrate harmonically on a rigid slab, with imaginary modes and those under 50 cm⁻¹ raised to that, which understates the entropy of what is loosely bound.", "°C": [200, 300, 400], "forward": {"rev-vdW-DF2_zero_point_change_to_the_top_eV": -0.09, "rev-vdW-DF2_prefactor_over_the_top_at_300_°C_per_s": "2.1e+13", "log10_rate_constant_per_s": {"rev-vdW-DF2": [7.0, 8.1, 9.0], "r²SCAN+rVV10": [8.1, 9.0, 9.7], "optB88-vdW": [6.6, 7.9, 8.7], "RPBE": [4.5, 6.1, 7.2], "range": [3.6, 2.9, 2.5], "range_without_RPBE": [1.5, 1.1, 1.0]}}, "backward": {"rev-vdW-DF2_zero_point_change_to_the_top_eV": -0.03, "rev-vdW-DF2_prefactor_over_the_top_at_300_°C_per_s": "6.6e+12", "log10_rate_constant_per_s": {"rev-vdW-DF2": [6.6, 7.7, 8.5], "r²SCAN+rVV10": [5.8, 7.1, 8.0], "optB88-vdW": [7.1, 8.1, 8.8], "RPBE": [5.5, 6.8, 7.7], "range": [1.6, 1.3, 1.1], "range_without_RPBE": [1.3, 1.0, 0.8]}}}, "in_rev-vdW-DF2": {"apart": {"Pt(CH3)(cod)*": "Pt to 3 Pt; C to 1 Pt", "Pt(CH3)*": "Pt to 3 Pt", "cod*": "C to 1 Pt (×4)"}, "along_the_path": {"before": {"eV_against_the_top_on_the_structures_mesh": -0.59, "parting_Pt1–C6_Å": 2.07, "bonded": "Pt to 3 Pt; C to 1 Pt (×3)"}, "top": {"eV_against_the_top_on_the_structures_mesh": 0.0, "parting_Pt1–C6_Å": 2.54, "bonded": "Pt to 3 Pt; C to 1 Pt (×4)"}, "after": {"eV_against_the_top_on_the_structures_mesh": -0.17, "parting_Pt1–C6_Å": 3.13, "bonded": "Pt to 3 Pt; C to 1 Pt (×4)"}}, "at_the_top": {"bonds_to_the_slab_Å": {"Pt1–Pt(s)": [2.57, 2.58, 2.59], "C6–Pt(s)": [2.51], "C8–Pt(s)": [2.18], "C16–Pt(s)": [2.12], "C18–Pt(s)": [2.12]}, "own_bonds_Å": {"Pt1–C2": 2.05, "Pt1–H7": 1.97, "C6–C8": 1.42, "C8–C10": 1.51, "C10–C13": 1.53, "C13–C16": 1.52, "C16–C18": 1.51, "C18–C20": 1.53, "C6–C23": 1.5, "C20–C23": 1.53}, "bader_charge_e": 0.26, "bader_charges_e": {"Pt1": 0.1, "C2": -0.13, "C6": -0.09, "C8": -0.04, "C10": 0.04, "C13": 0.05, "C16": -0.04, "C18": -0.05, "C20": 0.05, "C23": 0.06}, "work_function_eV": {"clean": 5.94, "with_it": 4.73}, "d_band_centre_of_the_bonded_atoms_when_clean_eV": -2.17, "largest_move_of_a_slab_atom_Å": 0.4, "wavenumbers_cm-1": "91i 49 50 76 95 98 114 123 126 145 184 221 230 272 303 350 404 433 490 524 557 636 653 667 725 737 747 797 821 833 878 930 962 971 975 1017 1038 1044 1116 1145 1152 1177 1185 1201 1221 1243 1266 1291 1305 1321 1331 1345 1352 1368 1376 1392 1404 1414 1421 1442 2563 2784 2883 2883 2898 2901 2904 2913 2917 2924 2938 2958 2977 3004 3030", "structure_Å": "Pt1 0.00 0.00 1.89; C2 0.00 -1.22 3.54; H3 -1.06 -1.46 3.72; H4 0.43 -0.69 4.41; H5 0.56 -2.14 3.32; C6 0.00 2.38 2.79; H7 0.70 1.50 2.96; C8 0.73 3.53 2.40; H9 1.81 3.35 2.25; C10 0.49 4.91 2.96; H11 1.04 4.94 3.92; H12 1.04 5.62 2.30; C13 -0.92 5.45 3.19; H14 -0.81 6.55 3.27; H15 -1.29 5.13 4.19; C16 -2.04 5.19 2.20; H17 -2.77 6.01 2.31; C18 -2.82 3.89 2.19; H19 -3.89 4.15 2.26; C20 -2.58 2.73 3.15; H21 -3.23 2.91 4.03; H22 -2.98 1.82 2.69; C23 -1.19 2.42 3.71; H24 -0.94 3.15 4.50; H25 -1.26 1.44 4.21; Pt(s) -0.07 -1.77 0.03; Pt(s) -1.59 0.76 -0.01; Pt(s) 1.53 0.74 -0.04; Pt(s) 0.01 3.10 0.38; Pt(s) -1.46 5.56 0.20; Pt(s) -2.86 3.20 0.19"}}, "notes": ["Whatever has over nine atoms other than H is in a wider cell than the rest. Each energy is taken against its own cell's clean slab."], "run_times": ["a search for a fragment's poses with the learned potential PET-MAD (125 atoms): 1,236 s on 16 vCPUs (AMD EPYC).", "a search for a step's saddles with the learned potential PET-MAD (125 atoms): 2,370 s on 16 vCPUs (AMD EPYC).", "rev-vdW-DF2 search for a saddle and its ends in our DFT code, with the learned potential PET-MAD choosing the steps (125 atoms): 2,865 s on 16 vCPUs (AMD EPYC).", "rev-vdW-DF2 relaxation of a slab in our DFT code (100 atoms): 124 s on 16 vCPUs (Intel Xeon).", "rev-vdW-DF2 single point on a slab in our DFT code, with a search for lower electronic states, 3 runs (100 to 125 atoms): 39 to 1,125 s each on 16 vCPUs (AMD EPYC, Intel Xeon).", "r²SCAN+rVV10 single point on a slab in our DFT code, with a search for lower electronic states, 2 runs (100 to 125 atoms): 258 to 337 s each on 16 vCPUs (AMD EPYC, Intel Xeon).", "optB88-vdW single point on a slab in our DFT code, with a search for lower electronic states, 2 runs (100 to 125 atoms): 83 to 113 s each on 16 vCPUs (AMD EPYC, Intel Xeon).", "RPBE single point on a slab in our DFT code, with a search for lower electronic states, 2 runs (100 to 125 atoms): 131 to 174 s each on 16 vCPUs (Intel Xeon).", "searches for saddles and their ends with a learned potential, and not DFT (125 atoms): 28 s on one shared H100.", "rev-vdW-DF2 force constants of an adsorbate by finite differences in our DFT code, 5 runs (125 atoms): 1,596 to 4,233 s each on 16 vCPUs (AMD EPYC, Intel Xeon)."]}